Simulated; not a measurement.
{"formula": "Sr4In5Ge2", "space_group": "P2/m", "property": "Bader charges", "method": {"name": "r²SCAN, with Bader's analysis of the density", "program": "our DFT code", "known_error": "In our tests on over 100 crystals, our DFT code's and VASP's mean charges of an element differed by 0.01 e in the median, and by about 0.3 e at most, in perchlorates, where our DFT code's match a calculation with all the electrons."}, "notes": ["Sites are numbered by element in the order of the structure's list, and are given only where an element's atoms differ by 0.05 e or more.", "A Bader charge is not an oxidation state: in a salt it's usually smaller, and in an alloy it also counts how the atoms share the space.", "Our own script averages the atoms' charges, and gives any maximum of the density on a bond between two like atoms of a non-metal or metalloid to those atoms.", "Electrons between the atoms, as in an electride, count as an atom's unless the density has a maximum there."], "values": {"mean_charges_e": {"Sr": 1.35, "In": -0.66, "Ge": -1.04}, "charges_of_unlike_sites_e": {"In1": -0.51, "In2": -0.71, "In3": -0.7}, "mean_basin_volumes_Å3": {"Sr": 22.0, "In": 37.2, "Ge": 31.8}}, "structure": {"cell": {"a": 7.661, "b": 5.005, "c": 8.819, "beta": 87.83}, "sites": [["Sr", "2m", 0.2545, 0, 0.6146], ["Sr", "2m", 0.2858, 0, 0.1468], ["In", "1b", 0, 0.5, 0], ["In", "2n", 0.0744, 0.5, 0.3477], ["In", "2n", 0.3693, 0.5, 0.8853], ["Ge", "2n", 0.4326, 0.5, 0.3743]], "relaxed_in": "r²SCAN", "starting_structure": "a calculated one from the Alexandria database"}, "ground_state": {"method": "r²SCAN", "program": "our DFT code", "energy_above_hull_meV_per_atom": 116, "magnetic_order": "none"}, "run_times": {"this_property": ["Our DFT code, r²SCAN single point with Bader charges (11 atoms, 280 k-points): 19 s on 16 vCPUs (Intel Xeon)."]}}